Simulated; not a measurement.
{"formula": "CdRuF6", "space_group": "R-3", "property": "Mössbauer parameters", "of": {"nucleus": "99Ru"}, "method": {"name": "r²SCAN", "program": "dft", "known_error": "In our tests its isomer shifts missed 11 measured ones by 0.06 mm/s on average, of a range of 1.9."}, "notes": ["The parameters are for atoms at rest. Velocities are for the γ ray of 89.4 keV. The coupling is eQVzz, for the excited level's tabulated quadrupole moment Q of +231 mb (Stone, IAEA, INDC(NDS)-0833, 2021).", "The hyperfine field rests on the calculated magnetic order, leaves out its orbital and dipolar parts, which can be as large, and isn't given as a value. In our tests on two oxides, with parallel spins, it was 0.9 and 2.9 times the measured one.", "The isomer shift is against Ru metal, from the density at the nucleus by a straight line that is fitted to the measured shifts of 11 sites. Four of those are complex ions, which we calculated in salts of our own choice. We haven't compared this nucleus's calculated couplings with measured ones.", "The gradients are those of the magnetic state, whose order, uneven filling of the orbitals or slight distortion can give a site a gradient or an asymmetry that the structure's symmetry forbids.", "The gradient at Ru depends on how its open d shell is filled, which spin–orbit coupling, left out here, can change. In our tests on four salts of Fe with nearly degenerate d orbitals, the splittings were mostly 1.6 to 3 times too large.", "The remaining notes are on the crystal's structure and ground state.", "r²SCAN can choose the wrong magnetic order, or give one to a crystal that really has none."], "caution": "The crystal's structure or ground state is in some doubt; see the notes after the results.", "structure": {"cell": {"a": 5.136, "c": 14.68}, "sites": [["Cd", "3a", 0, 0, 0], ["Ru", "3b", 0, 0, 0.5], ["F", "18f", -0.0024, 0.3009, 0.5776]], "relaxed_in": "r²SCAN", "starting_structure": "a calculated one, made by putting other elements into a structure from the Materials Project or the Crystallography Open Database and relaxing it with the learned potential PET-OMat"}, "values": {"sites": {"Ru": {"isomer_shift_mm_per_s": -0.34, "quadrupole_coupling_mm_per_s": 1.88, "Vzz_1e21_V_per_m2": 24.3, "asymmetry": 0.08, "Vzz_axis": "at 37° to its shortest bond (to F)", "contact_hyperfine_field_T": null}}}, "ground_state": {"method": "r²SCAN", "program": "dft", "energy_above_hull_meV_per_atom": 0, "magnetic_order": "ferromagnetic", "kind_of_order_is_decided_in_this_method": false}, "notes_on_the_results": {"notes": ["At Ru the calculation gives a contact hyperfine field of −42.8 T, counted as positive along the crystal's net spin moment.", "By Löwdin's projections, Ru's d orbitals hold 5.82 electrons, and dxy + dx²−y² − (dxz + dyz)/2 − dz² is +0.69, with z along the axis of Vzz. These counts move charge from anions to cations, so they compare only between sites with like neighbours, and to about 0.03 electron. A positive imbalance makes Vzz more positive, but uneven p orbitals, which aren't counted, often outweigh it.", "The remaining notes are on the crystal's structure and ground state.", "The magnetic order is undecided, since the lowest states are too close to rank with confidence.", "A distortion to a lower symmetry strains the crystal by up to 1.1% and shifts atoms by up to 0.03 Å, which is averaged out in the structure that is given.", "Without a U, the gap in r²SCAN of a compound with moments on an open d shell can be several times too narrow.", "The ground state leaves out spin–orbit coupling, which is strong on Ru, and can change or remove the moments, and with them the order and any gap."]}, "run_times": {"this_property": ["r²SCAN single point with electric field gradients (8 atoms, 392 k-points, spin-polarised): 25 s on 16 vCPUs (AMD EPYC).", "r²SCAN single point (8 atoms, 392 k-points, spin-polarised): 37 s on 16 vCPUs (Intel Xeon).", "Together these used 17 vCPU-minutes."]}}